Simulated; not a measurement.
{"formula": "Fr2CdS2", "space_group": "Ibam", "property": "orbital make-up of the electronic states", "method": {"name": "r²SCAN+rVV10, with Löwdin's projections of the states", "program": "our DFT code", "known_error": "In our tests on 61 crystals, our DFT code and VASP agreed within 0.05 eV on a centre and 1 point on a share nine times in ten, but another choice of orbitals often changes a share by 10 to 60% of itself, and typically moves a centre by 0.1 eV, or by 0.3 for an early metal's d and 0.7 for a metal's p."}, "notes": ["Our DFT code projects the states on free atoms' orbitals, made orthogonal by Löwdin's method, and our own script averages over energy, so counts and shares are approximate.", "A shell's centre is the mean energy of the middle 80% of its filled states, over all its element's atoms, and its marks are the means around their 10% and 90% points. Its count includes its share of the bonds, so a formally empty shell has one too.", "In our tests against measurement (in arXiv:1505.05245 and arXiv:2007.11150), r²SCAN put the d states of Zn and Cd 1.6 to 3.2 eV too high.", "Energies are from the valence-band top, and states are counted down to −17 eV. A shell may have gaps between its marks, so its centre is a mean and needn't be a level. Weight in a distant band can pull a mark far out, and the centre too.", "The shares of the highest filled and the lowest empty state are means over any states that are degenerate with them. Those within 0.3 eV can differ, since a flatter band nearby can outweigh that state.", "The values leave out spin–orbit coupling.", "The remaining notes are on the crystal's structure and ground state.", "Nearly all the compounds of Fr from which the hull is built are copies of like elements' compounds, so a missing competing phase is likelier than usual.", "The gap in r²SCAN+rVV10 is typically 20 to 30% too narrow, by our tests."], "caution": "Some of these results are doubtful; see the notes after them.", "structure": {"cell": {"a": 7.433, "b": 14.198, "c": 6.763}, "sites": [["Fr", "8j", 0.1625, 0.35, 0], ["Cd", "4a", 0, 0, 0.25], ["S", "8j", 0.1837, 0.0976, 0]], "relaxed_in": "r²SCAN+rVV10", "starting_structure": "a guess, made by putting other elements into another crystal's structure, with its cell estimated from like compounds, by learned potentials and a fit to DFT's volumes"}, "values": {"filled_shells": {"Cd 4d": {"electrons_per_atom": 10.0, "centre_eV": -7.35, "lower_mark_eV": -7.7, "upper_mark_eV": -6.8}, "S 3p": {"electrons_per_atom": 5.3, "centre_eV": -0.97, "lower_mark_eV": -3.3, "upper_mark_eV": -0.2}}, "shares_within_0.3_eV_of_the_valence_band_top_percent": {"S 3p": 92, "Cd 4d": 3, "the rest": 5}, "shares_within_0.3_eV_of_the_conduction_band_bottom_percent": {"S 3p": 7, "the rest": 93}, "shares_of_the_highest_filled_state_percent": {"S 3p": 93, "Cd 4d": 3, "the rest": 4}, "shares_of_the_lowest_empty_state_percent": {"S 3p": 4, "the rest": 96}}, "ground_state": {"method": "r²SCAN+rVV10", "program": "our DFT code", "energy_above_hull_meV_per_atom": 0, "magnetic_order": "none"}, "notes_on_the_results": {"notes": ["The rest of the states lies in shells that aren't named, such as most elements' outer s, or in no orbital, as between the atoms. At the conduction-band bottom it is so large that the named shells are a poor description. Most metals' empty p shells aren't projected on, so their neighbours' counts and shares take in part of that weight."]}, "run_times": {"this_property": ["Our DFT code, r²SCAN+rVV10 single point with density of states (10 atoms, 4×4×4 k-mesh, 9×9×9 k-mesh for the density of states): 45 s on 16 vCPUs (Intel Xeon)."]}}